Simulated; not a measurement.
{"formula": "CaInSb", "space_group": "I4/mmm", "property": "orbital make-up of the electronic states", "method": {"name": "r²SCAN+rVV10, with Löwdin's projections of the states", "program": "our DFT code", "known_error": "In our tests on 61 crystals, our DFT code and VASP agreed within 0.05 eV on a centre and 1 point on a share nine times in ten, but another choice of orbitals often changes a share by 10 to 60% of itself, and typically moves a centre by 0.1 eV, or by 0.3 for an early metal's d and 0.7 for a metal's p."}, "notes": ["Our DFT code projects the states on free atoms' orbitals, made orthogonal by Löwdin's method, and our own script averages over energy, so counts and shares are approximate.", "A shell's centre is the mean energy of the middle 80% of its filled states, over all its element's atoms, and its marks are the means around their 10% and 90% points. Its count includes its share of the bonds, so a formally empty shell has one too.", "Energies are from the Fermi level, and states are counted down to −17 eV. A shell may have gaps between its marks, so its centre is a mean and needn't be a level. Weight in a distant band can pull a mark far out, and the centre too.", "Densities of states are of both spins, and are converged to about 5%, except beside narrow peaks and in dips. Those at the Fermi level are averaged over about 0.1 eV, so beside a steep edge they take in its tail.", "The rest of the states lies in shells that aren't named, such as most elements' outer s, or in no orbital, as between the atoms. Most metals' empty p shells aren't projected on, so their neighbours' counts and shares take in part of that weight.", "The empty d shell of Ca is projected on for the shares, and not for the counts.", "The d shell of Ca is wide enough to take in part of the neighbours' states, so its weight at the Fermi level can be too high.", "These states are calculated without spin–orbit coupling, which would split In 5p and Sb 5p."], "caution": "The crystal's structure or ground state is in some doubt; see the notes after the results.", "structure": {"cell": {"a": 4.537, "c": 16.533}, "sites": [["Ca", "4e", 0, 0, 0.1618], ["In", "4c", 0, 0.5, 0], ["Sb", "4e", 0, 0, 0.3539]], "relaxed_in": "r²SCAN+rVV10", "starting_structure": "a calculated one from the Alexandria database"}, "values": {"filled_shells": {"In 5s": {"electrons_per_atom": 1.4, "centre_eV": -4.61, "lower_mark_eV": -8.0, "upper_mark_eV": -0.4}, "In 5p": {"electrons_per_atom": 1.9, "centre_eV": null, "lower_mark_eV": null, "upper_mark_eV": -1.2}, "Sb 5s": {"electrons_per_atom": 1.7, "centre_eV": -8.9, "lower_mark_eV": -9.9, "upper_mark_eV": -5.3}, "Sb 5p": {"electrons_per_atom": 4.2, "centre_eV": -1.99, "lower_mark_eV": -4.4, "upper_mark_eV": -0.5}}, "states_at_the_fermi_level_per_eV_per_atom": 0.63, "mean_states_per_eV_per_atom_in_ranges_from_the_fermi_level": {"−1.5 to 0 eV": 0.54, "−0.3 to 0 eV": 0.62, "0 to 0.3 eV": 0.37, "0 to 1.5 eV": 0.31}, "shares_at_the_fermi_level_percent": {"Sb 5p": 48, "In 5s": 25, "Ca 3d": 13, "In 5p": 8, "Sb 5s": 2, "the rest": 5}, "states_at_the_fermi_level_per_eV_per_atom_of_its_element": {"Ca 3d": 0.25, "In 5s": 0.46, "In 5p": 0.15, "Sb 5s": 0.032, "Sb 5p": 0.9}}, "ground_state": {"method": "r²SCAN+rVV10", "program": "our DFT code", "energy_above_hull_meV_per_atom": 112, "magnetic_order": "none"}, "notes_on_the_results": {"notes": ["Part of In 5p lies far down, among the s bands, which pull its lower mark down to −9.1 eV, and can pull its centre too, which comes out at −3.71 eV, so neither is given as a value.", "Within 1.5 eV of the Fermi level the density of states, per eV and atom and averaged over about 0.1 eV, is highest (0.80) at −1.10 eV. Within 1.5 eV of the Fermi level it is lowest (0.11) at +0.50 eV.", "The remaining notes are on the crystal's structure and ground state.", "The crystal lies 112 meV per atom above another structure of this formula, one from Alexandria in space group Cmcm."]}, "run_times": {"this_property": ["Our DFT code, r²SCAN+rVV10 single point with density of states, 2 runs (6 atoms, 8×8×8 k-mesh, 15×15×15 k-mesh for the density of states): 15 to 16 s each on 16 vCPUs (Intel Xeon).", "Of these, the runs added for the analysis of the shells (methods run: r²SCAN+rVV10) used 4.3 vCPU-minutes.", "Of these, the runs added for the analysis of the Fermi level (methods run: r²SCAN+rVV10) used 4.0 vCPU-minutes.", "A calculation may also rest on runs that weren't added for it."]}}